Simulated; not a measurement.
{"film": "amorphous In–Ga–Zn oxide (In:Ga:Zn = 4:1:1)", "defect": "one added H", "method": "Plane-wave PAW DFT in VASP 6.6.1, with the potentials In_d, Ga_d_GW, Zn, O and H, at 450 eV, in a periodic amorphous cell of about 72 metal atoms, made self-consistent at the one k-point (¼, ¼, ¼). Each run begins with a rough one in PBEsol, which in a charged cell gives a BRMIX warning, as it starts from neutral atoms. Every run is a single point at a structure that r²SCAN relaxed in our DFT code, in a cell that a learned potential had quenched. A defect's structure is a minimum from a search about one site. It needn't be the lowest there, nor its charge the stable one. The cell has one defect for about 100 O, and a uniform background cancels any charge. Its O are matched to the perfect film's by the least movement, which also names any vacant site, and a distance from the defect is from the nearest of that site and its H. r²SCAN and LAK are meta-GGAs, and HSE06 is a screened hybrid. A shift is a core electron's binding energy, as XPS sees it, less its element's mean in the perfect cell. An initial-state shift has no hole, and is that of the depth of r²SCAN's 1s level, for the metals too. A shift with the hole comes from the cost in total energy of taking an electron from one atom's O 1s, In 3d, Ga 2p or Zn 2p shell and out of the cell, while the valence electrons relax, without spin, and the atoms and the other core electrons are held. That cost less the 1s level's depth is set against its mean over eight O, or two atoms of that metal, drawn at random from the perfect cell, and the difference is added to the initial-state shift. A defect's cell is aligned with the perfect one on the levels of the half of the atoms that lie furthest from the defect. The atoms described are any hydroxyl's O, the nearest metal to any H on metal and, where electrons are trapped, the nearby metal or pair of metals whose spheres gain most s electrons in r²SCAN. Beside an H, those must also match the metals that hold the electrons in our DFT code. If that leaves no O or no metal, the most changed one is added, which is that within 4 Å whose 1s level the defect moves most, up or down. In, Ga and Zn count as bonded to O within 2.65, 2.35 and 2.5 Å, and to H within 2.45, 2.2 and 2.25, and H to O within 1.3.", "film's_making": "The film is modelled by 7 cubic, periodic and stoichiometric cells of 174 atoms, with no surface and no hydrogen of their own. A learned potential cooled each from a melt, at 10 K/ps from 1,900 to 700 K, at no pressure. 1 more of this film's cells was dropped for beginning to crystallise. r²SCAN relaxed the cells to zero pressure, though a cube keeps a shear stress of about 1 GPa, and aged them: it put a vacancy (neutral, and +2) or a proton at each O, or a hydride beside each metal atom, relaxed, undid that and relaxed again, and kept any form that was over 0.04 eV lower with no O–O or metal–metal bond. A wider search can still find lower ones. A sputtered or ALD film isn't made so, and its structure may differ.", "known_errors": "An initial-state shift can have the wrong sign beside a defect: in our first 450 or so defects, r²SCAN's hole added 0.4 to 1.0 eV at a hydroxyl, and took 0.3 to 1.0 eV from a metal with trapped electrons, 0.2 ± 0.1 from a hydride's metal and 0.1 ± 0.2 from an O beside a vacancy. Beside a charged defect that was alone, with no free carriers, the shifts would be roughly 0.2 eV higher for each positive charge and lower for each negative one, which can be 100% of them, and that isn't added. The few drawn atoms leave the zero of the shifts with a hole unsure by about 0.04 eV, or 8% of a shift of 0.5 eV. In five defects' cells, a cutoff of 600 eV or four k-points moved r²SCAN's shifts by at most 0.01 eV, or 2% of their mean size. Between gases, such shifts were within about 5% of those of PySCF with all electrons, though each metal had only two or three gases. No larger cell was tried, and no second code has repeated a film.", "lab_check": "Against hydroxyls' measured O 1s shifts in eight crystalline hydroxides and oxyhydroxides, r²SCAN's were 14% (0.16 eV) off on average, mostly too small, which passes our bar of 25%. LAK's and HSE06's were 12% off. In amorphous InGaZnO₄, ZnGa₂O₄ and ZnAl₂O₄, seven separations of O 1s from a metal's line, less the same in that metal's own oxide, were 92% (0.23 eV) off in r²SCAN, which misses that bar, though the sources themselves scatter by 0.1 to 0.3 eV. The shifts of metal–metal bonds in GaSe and InSe had the right sign and were 33% too small, but are too few for a test. No shift at a vacancy or a hydride was checked.", "series": "XPS shifts: added H atoms in amorphous In–Ga–Zn oxide (In:Ga:Zn = 4:1:1)", "cell": {"name": "cell 1, site 140", "atoms_with_no_defect": "In48 Ga12 Zn12 O102", "side_Å": 13.16, "film's_density_g/cm³": 6.37}, "charge": "+1", "hydrogen_is": "a hydroxyl", "atoms_within_4_Å_of_the_defect_or_described_below,_by_their_numbers_in_this_cell,_xyz_in_Å": "H 174: 0.00 0.00 0.00; O 112: 0.52 0.33 -0.79; O 88: -0.56 -0.20 1.55; In 7: 2.41 -0.68 -1.00; In 39: -0.20 0.28 -2.73; In 34: 1.12 0.81 2.51; In 42: -2.28 1.05 1.58; O 124: 2.78 -0.14 1.14; O 84: -1.70 2.54 0.26; O 130: 1.53 2.39 1.18; In 21: 0.25 3.09 -0.29; Ga 51: -1.00 -1.34 3.00; O 162: -0.64 -3.43 -0.48; O 80: -0.83 -1.70 -3.05; O 86: -2.14 0.97 -2.82; O 136: 1.74 -0.99 -3.14; O 169: 2.51 -2.69 -0.57; O 98: 3.25 1.19 -1.44; Zn 69: -1.89 -2.77 -1.85; O 153: -0.88 1.70 3.39; O 170: 0.96 -1.19 3.63; O 96: -2.98 -0.86 2.49", "about_this_form": ["The film doesn't go back once this defect is undone, so its changes include a lasting rearrangement."], "atoms": [{"line": "O 1s of atom 112", "is": "a hydroxyl's O", "neighbours_(and_how_many_O_each_metal_has)": "In at 2.07 Å (5 O), In at 2.16 Å (6 O); H at 0.999 Å", "from_the_defect_Å": 1.0, "in_the_perfect_film": "In at 2.02 Å (4 O), In at 2.06 Å (5 O), In at 2.23 Å (6 O)", "moved_from_there_Å": 0.51, "initial-state_shift_in_r²SCAN_eV": 0.75, "of_which_the_change_from_the_perfect_film_eV": 0.96, "shift_with_the_hole_eV": {"r²SCAN": 1.4, "LAK": 1.55, "HSE06": 1.42}}, {"line": "In 3d of atom 21", "is": "the most changed metal within 4 Å", "neighbours": "O at 2.07, 2.11, 2.13, 2.19 and 2.27 Å; nearest metal In at 3.13 Å", "from_the_defect_Å": 3.12, "in_the_perfect_film": "O at 2.11, 2.14, 2.20, 2.23, 2.23 and 2.24 Å; nearest metal In at 3.16 Å", "moved_from_there_Å": 0.11, "initial-state_shift_in_r²SCAN_eV": -0.34, "of_which_the_change_from_the_perfect_film_eV": 0.23, "shift_with_the_hole_eV": {"r²SCAN": -0.39, "LAK": -0.39, "HSE06": -0.4}}], "other_atoms_within_4_Å": {"columns": "the atom (and its neighbours), its distance from the defect in Å, its initial-state shift in r²SCAN, and the change in that from the perfect film, in eV", "rows": ["O 88 (In2Ga) 1.66 -0.16 0.27", "In 7 (6 O, was 5 O) 2.70 0.22 -0.12", "In 39 (5 O, was 4 O) 2.75 0.12 0.16", "In 34 (6 O) 2.87 -0.05 0.02", "In 42 (6 O) 2.97 -0.02 0.12", "O 124 (In4) 3.01 0.16 -0.56", "O 84 (In3) 3.07 -0.49 0.12", "O 130 (In3) 3.08 -0.57 -0.13", "Ga 51 (5 O) 3.44 0.18 0.07", "O 162 (Ga2Zn) 3.52 0.23 -0.04", "O 80 (InGaZn) 3.58 0.06 -0.09", "O 86 (In3Zn) 3.67 0.10 -0.04", "O 136 (In3Ga, was In2Ga) 3.72 0.45 0.29", "O 169 (In2Ga) 3.73 0.01 -0.41", "O 98 (In4) 3.75 -0.09 -0.24", "Zn 69 (4 O) 3.83 -0.31 -0.03", "O 153 (In4) 3.90 0.20 0.38", "O 170 (In3Ga) 3.94 -0.32 -0.07", "O 96 (In3Ga) 3.98 0.29 0.08"]}, "initial-state_shifts_in_r²SCAN_of_the_cell's_101_O_other_than_a_hydroxyl's": {"mean_change_from_the_perfect_film_of_the_13_within_4_Å_eV": -0.03, "greatest_eV": {"here": 0.95, "at_the_same_sites_in_the_perfect_film": 0.9}, "number_over_+0.8_eV": {"here": 1, "at_the_same_sites_in_the_perfect_film": 1}}, "rough_addition_to_the_shifts_beside_the_defect_if_it_were_alone,_with_no_background_or_free_carriers,_as_a_point_charge_in_the_film's_calculated_static_permittivity_eV": 0.18, "mean_seconds_for_one_hole_on_16_vCPUs,_with_the_last_two_starting_from_r²SCAN's_orbitals": {"the start in PBEsol": 373, "r²SCAN": 466, "LAK": 544, "HSE06": 2770}, "run_times": ["r²SCAN ground state, with core levels and field gradients, in VASP, 2 runs (174 to 175 atoms): 475 to 732 s each on 16 vCPUs (AMD EPYC, Intel Xeon).", "single points with a core hole in r²SCAN, then LAK, then HSE06, in VASP, 2 runs (175 atoms): 4,069 to 4,242 s each on 16 vCPUs (AMD EPYC).", "LAK ground state, with core levels and field gradients, in VASP (175 atoms): 949 s on 16 vCPUs (Intel Xeon).", "HSE06 ground state, with core levels and field gradients, in VASP (175 atoms): 3,445 s on 16 vCPUs (AMD EPYC)."]}